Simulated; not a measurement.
{"material": "amorphous SiO₂/largely crystalline HfO₂ with an oxide layer of 75% Y and 25% Ga", "family": "dipole layers between amorphous silica and largely crystalline hafnia", "design": {"dopant": "Ga", "codopant": "Y", "share": 75}, "added_cations_1e14_per_cm2": {"Ga": 1.81, "Y": 5.44}, "method": "Learned potentials made this structure. NEP89 quenched the two films, and PET-MAD relaxed them, and then, with every mass set to 25 u, melted the middle of the stack at 5000 K, held it at 3200 K for 4.5 ps, cooled it to 1400 K in 9 ps and then to 100 K, and relaxed it. r²SCAN at 500 eV (PAW, Γ point, dipole correction) then relaxed it for up to 12 steps, towards 0.12 eV/Å. Atoms tagged 0 stayed where the potentials put them, and those tagged 2 moved as one body. The undoped stacks' and crystalline oxides' values were calculated beforehand in the DFT code, with the same PAW files. A threshold shift is the vacuum step of a blank, which is the same stack with a layer of HfO₂, less this stack's.", "check_against_measurements": "This method missed its check: for six elements, differences between mean shifts were 0.32 V off, where 0.25 was allowed and predicting no change gives 0.44. That supports a large change's direction, and not its size. The other quantities are unchecked. No measured shift was compared for Ga. Measured with Y alone, in other stacks: −0.14 V for 0.1 nm of its oxide, and −0.22 V for 0.7 nm (Zheng et al., IEEE Transactions on Electron Devices, 2022).", "limits": "There is no silicon channel, gate metal or fixed charge, and the layer was put at the interface by hand. The potentials have no explicit long-range electrostatics. PET-MAD's energies favour large dipoles more than r²SCAN's do, so it probably exaggerates differences between layers. The slab's free faces can set its gap. The melt's height is fixed by an assumed volume for each oxide, which the added thickness mostly repeats.", "note": "This is one small glass. Its step scatters from glass to glass by 0.6 to 1.2 V, depending on the layer, so only the mean of many is a prediction. A state's shares are as the DFT code divides it among the atoms, and another division would give other shares.", "zero_of_the_shifts": "The blank only adds HfO₂ to HfO₂, which should shift nothing, yet its vacuum step lies 0.26 ± 0.05 V from that of the stack with no layer, for an unknown cause. So the zero of these shifts is unsure by about that much, and those from the blank were mostly more negative than the measured ones. This layer's mean shift is negative from the blank and positive from the stack with no layer, so the calculation doesn't show which way it moves a threshold.", "threshold_shift_of_all_cells_V": {"mean": -0.229, "standard_error": 0.067, "cells": 128, "mean_from_the_stack_with_no_layer": 0.036}, "r2SCAN": {"vacuum_step_hafnia_less_silica_eV": -1.374, "slab_gap_eV": 3.834, "highest_filled_state_shares": {"Si": 0.02, "O": 0.94, "Hf": 0.0, "Ga": 0.0, "Y": 0.03}, "lowest_empty_state_shares": {"Si": 0.0, "O": 0.41, "Hf": 0.59, "Ga": 0.0, "Y": 0.0}, "threshold_shift_V": 0.753, "largest_force_left_eV_per_angstrom": 0.088, "dopants": {"Ga": {"effective_coordination_number": 3.88, "oxygen_bond_angstrom": 1.857, "share_of_its_oxygens_on_Si": 0.29, "share_of_its_oxygens_on_Hf": 0.43}, "Y": {"effective_coordination_number": 5.16, "oxygen_bond_angstrom": 2.266, "share_of_its_oxygens_on_Si": 0.58, "share_of_its_oxygens_on_Hf": 0.46}}, "Si_O_Si_bridges": 41, "oxygens_on_one_Si": 14, "O_O_bonds": 0}, "structure_from_the_learned_potentials": {"cell_angstrom": [10.5, 10.5, 29.0], "elements": "Si O O Si Si O O O O Si O O O Si O Si O Si O O O O Si O Si Si Si Si O O Si O O O Si Si Si Si O O O O Si O O O Si O O O O O O O O Si O O O O O O O O O Si O Si O Si O Si O O O Hf O O Hf O Hf Hf Hf O O Hf Hf O Hf O O O Hf O Hf O O O O O Hf Hf O O Hf O Hf O O O O O O Hf Hf O O Hf O O O O O Hf O Hf O O O Hf O Hf O O O Hf Hf O O Hf O O O O Ga O Y Y O Y O O O O Ga O O O O O Y Y Y O", "tags": "01111010111010101101110001110011001101001000010100111111110111100010000121221121212121122221121111212221221111211112212212112222221221121211212111111111111111111111", "positions_angstrom": [[6.169, 8.598, 8.396], [0.323, 10.084, 11.886], [9.935, 2.958, 9.908], [9.484, 9.96, 10.932], [8.871, 5.94, 14.721], [3.147, 6.063, 6.637], [3.145, 5.925, 10.946], [7.966, 6.501, 5.894], [5.493, 8.047, 9.792], [7.278, 9.442, 13.004], [9.238, 1.778, 15.537], [3.481, 0.656, 8.057], [7.389, 6.404, 15.004], [1.668, 5.991, 7.327], [6.337, 8.313, 12.302], [1.436, 3.488, 6.028], [2.61, 9.66, 13.233], [1.512, 8.99, 12.321], [7.749, 8.847, 8.588], [9.253, 4.47, 15.306], [4.994, 1.436, 10.049], [0.976, 7.636, 13.185], [9.06, 3.06, 6.374], [9.16, 4.525, 7.018], [2.323, 1.757, 8.244], [0.41, 6.17, 12.728], [4.449, 5.023, 11.076], [1.893, 6.769, 10.398], [2.502, 4.258, 5.015], [5.231, 5.897, 5.237], [8.632, 7.71, 9.357], [1.205, 4.874, 13.298], [0.892, 1.212, 8.766], [1.892, 6.64, 8.807], [6.278, 7.314, 11.044], [8.712, 3.028, 14.591], [6.396, 6.218, 6.381], [9.313, 8.729, 15.208], [6.425, 4.864, 7.318], [9.197, 1.808, 7.407], [8.419, 8.711, 13.896], [5.918, 7.503, 7.237], [6.14, 3.351, 6.741], [2.119, 2.193, 6.692], [5.834, 2.175, 7.811], [2.806, 2.765, 9.441], [3.899, 4.96, 5.664], [3.679, 7.498, 15.299], [10.445, 3.09, 5.433], [4.702, 3.563, 5.992], [2.364, 5.865, 16.74], [2.017, 8.293, 10.917], [0.585, 6.038, 11.098], [9.358, 6.024, 13.156], [5.601, 5.969, 11.637], [4.232, 2.858, 10.23], [4.947, 4.246, 9.705], [9.21, 0.483, 9.729], [7.493, 2.953, 5.859], [3.706, 4.786, 14.737], [7.704, 6.89, 10.407], [9.709, 8.484, 10.264], [0.176, 9.535, 15.083], [9.209, 6.753, 8.225], [0.376, 6.528, 6.407], [5.028, 0.92, 8.475], [8.141, 10.136, 11.826], [9.854, 1.72, 8.89], [5.696, 10.062, 7.975], [9.309, 6.097, 6.777], [1.32, 4.409, 7.388], [3.758, 5.955, 15.842], [7.308, 10.086, 22.167], [7.157, 8.568, 18.521], [2.055, 2.35, 23.933], [5.559, 3.722, 22.458], [5.401, 6.156, 19.698], [0.546, 8.534, 18.127], [3.81, 6.306, 23.56], [1.988, 8.684, 20.314], [2.058, 3.72, 22.46], [5.515, 9.951, 18.606], [9.058, 8.972, 22.46], [5.508, 0.948, 20.033], [5.561, 5.16, 23.984], [7.297, 1.997, 19.842], [0.337, 7.305, 19.777], [7.307, 7.56, 21.976], [0.31, 6.307, 23.56], [0.305, 7.559, 21.976], [9.058, 7.602, 23.933], [5.529, 8.677, 20.376], [2.091, 10.012, 18.525], [5.56, 10.41, 23.983], [1.812, 4.588, 18.308], [5.59, 9.569, 16.594], [9.019, 6.158, 20.191], [9.097, 3.429, 20.381], [2.055, 7.6, 23.935], [0.263, 0.59, 18.125], [2.057, 8.971, 22.462], [7.31, 6.307, 23.56], [3.803, 7.559, 21.977], [7.303, 0.618, 18.182], [0.308, 1.058, 23.558], [0.308, 10.085, 22.17], [0.29, 2.007, 19.845], [7.426, 5.91, 18.154], [2.062, 0.944, 20.008], [2.154, 2.996, 16.375], [0.304, 2.309, 21.974], [2.203, 6.154, 19.657], [9.297, 2.944, 13.095], [9.067, 4.7, 18.769], [7.213, 7.167, 19.912], [9.058, 10.41, 23.984], [3.802, 2.309, 21.974], [5.753, 4.454, 18.283], [0.31, 4.836, 22.171], [2.059, 10.409, 23.984], [1.953, 3.453, 20.271], [5.556, 2.352, 23.929], [0.165, 3.36, 18.329], [3.788, 7.374, 19.941], [2.061, 5.159, 23.985], [3.809, 1.058, 23.558], [9.056, 2.352, 23.929], [3.809, 4.835, 22.17], [5.556, 7.601, 23.932], [9.059, 3.723, 22.458], [9.834, 7.136, 15.464], [7.309, 1.058, 23.556], [3.808, 10.085, 22.17], [9.042, 0.885, 20.006], [5.621, 3.459, 20.233], [5.558, 8.973, 22.459], [3.786, 2.234, 19.862], [7.304, 2.311, 21.973], [5.527, 2.846, 17.074], [9.026, 9.921, 18.491], [9.06, 5.16, 23.984], [9.194, 8.703, 20.148], [7.309, 4.838, 22.168], [3.784, 8.712, 18.459], [3.847, 2.232, 16.682], [4.388, 1.296, 15.239], [6.664, 1.272, 15.809], [0.404, 3.076, 11.89], [3.714, 3.817, 18.502], [1.504, 7.933, 16.027], [3.766, 0.948, 18.167], [2.316, 9.949, 16.448], [3.981, 3.536, 11.728], [5.04, 5.851, 16.852], [2.259, 3.732, 14.489], [0.14, 5.889, 18.256], [7.537, 3.382, 18.39], [8.503, 9.182, 16.519], [1.523, 2.246, 13.77], [7.128, 2.948, 14.648], [0.813, 1.118, 15.583], [6.586, 7.534, 16.578], [4.174, 9.762, 14.754], [6.332, 10.292, 13.969]]}, "structure_after_r2SCAN": {"cell_angstrom": [10.5, 10.5, 29.0], "elements": "Si O O Si Si O O O O Si O O O Si O Si O Si O O O O Si O Si Si Si Si O O Si O O O Si Si Si Si O O O O Si O O O Si O O O O O O O O Si O O O O O O O O O Si O Si O Si O Si O O O Hf O O Hf O Hf Hf Hf O O Hf Hf O Hf O O O Hf O Hf O O O O O Hf Hf O O Hf O Hf O O O O O O Hf Hf O O Hf O O O O O Hf O Hf O O O Hf O Hf O O O Hf Hf O O Hf O O O O Ga O Y Y O Y O O O O Ga O O O O O Y Y Y O", "tags": "01111010111010101101110001110011001101001000010100111111110111100010000121221121212121122221121111212221221111211112212212112222221221121211212111111111111111111111", "positions_angstrom": [[6.169, 8.598, 8.396], [0.226, 10.156, 11.804], [9.911, 2.991, 9.852], [9.405, 9.983, 10.852], [8.74, 6.153, 14.587], [3.147, 6.063, 6.637], [3.117, 5.958, 10.975], [7.966, 6.501, 5.894], [5.465, 8.033, 9.763], [7.147, 9.565, 12.849], [9.109, 1.991, 15.338], [3.481, 0.656, 8.057], [7.252, 6.612, 14.816], [1.668, 5.991, 7.327], [6.221, 8.379, 12.241], [1.436, 3.488, 6.028], [2.527, 9.833, 13.074], [1.439, 9.105, 12.207], [7.749, 8.847, 8.588], [9.106, 4.69, 15.196], [4.983, 1.458, 10.046], [0.919, 7.783, 13.126], [9.06, 3.06, 6.374], [9.16, 4.525, 7.018], [2.323, 1.757, 8.244], [0.328, 6.32, 12.682], [4.422, 5.04, 11.084], [1.89, 6.812, 10.386], [2.502, 4.258, 5.015], [5.231, 5.897, 5.237], [8.614, 7.7, 9.353], [1.099, 5.066, 13.323], [0.892, 1.212, 8.766], [1.892, 6.64, 8.807], [6.242, 7.324, 11.027], [8.598, 3.264, 14.422], [6.396, 6.218, 6.381], [9.193, 8.938, 15.044], [6.425, 4.864, 7.318], [9.197, 1.808, 7.407], [8.304, 8.875, 13.738], [5.918, 7.503, 7.237], [6.14, 3.351, 6.741], [2.119, 2.193, 6.692], [5.834, 2.175, 7.811], [2.801, 2.779, 9.428], [3.899, 4.96, 5.664], [3.603, 7.692, 15.047], [10.445, 3.09, 5.433], [4.702, 3.563, 5.992], [2.241, 6.063, 16.452], [1.986, 8.354, 10.852], [0.558, 6.106, 11.067], [9.262, 6.229, 13.035], [5.576, 5.985, 11.637], [4.221, 2.882, 10.224], [4.909, 4.284, 9.697], [9.169, 0.478, 9.636], [7.493, 2.953, 5.859], [3.667, 4.95, 14.513], [7.679, 6.902, 10.413], [9.686, 8.49, 10.253], [0.048, 9.741, 14.868], [9.209, 6.753, 8.225], [0.376, 6.528, 6.407], [5.028, 0.92, 8.475], [8.008, 10.193, 11.64], [9.854, 1.72, 8.89], [5.696, 10.062, 7.975], [9.309, 6.097, 6.777], [1.32, 4.409, 7.388], [3.653, 6.15, 15.585], [7.156, 10.27, 21.902], [7.01, 8.782, 18.285], [1.902, 2.534, 23.668], [5.406, 3.906, 22.193], [5.258, 6.362, 19.443], [0.426, 8.728, 17.867], [3.658, 6.49, 23.296], [1.849, 8.88, 20.057], [1.906, 3.904, 22.195], [5.367, 10.162, 18.377], [8.905, 9.156, 22.195], [5.358, 1.158, 19.792], [5.408, 5.344, 23.719], [7.152, 2.212, 19.581], [0.206, 7.496, 19.506], [7.154, 7.744, 21.711], [0.158, 6.491, 23.296], [0.153, 7.743, 21.711], [8.905, 7.786, 23.669], [5.372, 8.879, 20.117], [1.944, 10.2, 18.282], [5.407, 10.594, 23.718], [1.672, 4.784, 18.024], [5.46, 9.792, 16.368], [8.883, 6.355, 19.926], [8.953, 3.63, 20.112], [1.903, 7.784, 23.671], [0.124, 0.791, 17.874], [1.905, 9.155, 22.197], [7.157, 6.491, 23.295], [3.65, 7.743, 21.712], [7.151, 0.831, 17.949], [0.156, 1.242, 23.293], [0.156, 10.269, 21.905], [0.148, 2.212, 19.578], [7.284, 6.13, 17.903], [1.919, 1.144, 19.752], [2.045, 3.196, 16.169], [0.152, 2.493, 21.709], [2.072, 6.36, 19.372], [9.234, 3.218, 12.95], [8.931, 4.907, 18.497], [7.08, 7.363, 19.654], [8.906, 10.594, 23.719], [3.649, 2.493, 21.71], [5.617, 4.66, 18.037], [0.157, 5.02, 21.906], [1.906, 10.593, 23.719], [1.795, 3.652, 20.001], [5.403, 2.536, 23.664], [0.024, 3.555, 18.057], [3.646, 7.57, 19.68], [1.908, 5.343, 23.72], [3.656, 1.242, 23.294], [8.903, 2.536, 23.665], [3.656, 5.019, 21.905], [5.403, 7.785, 23.667], [8.906, 3.907, 22.193], [9.693, 7.35, 15.334], [7.156, 1.242, 23.292], [3.655, 10.269, 21.905], [8.897, 1.091, 19.757], [5.482, 3.662, 19.978], [5.405, 9.157, 22.194], [3.638, 2.44, 19.607], [7.151, 2.495, 21.708], [5.388, 3.032, 16.867], [8.874, 10.138, 18.264], [8.907, 5.344, 23.719], [9.049, 8.895, 19.89], [7.157, 5.022, 21.903], [3.642, 8.903, 18.194], [3.726, 2.407, 16.458], [4.274, 1.532, 14.986], [6.554, 1.5, 15.577], [0.357, 3.304, 11.767], [3.579, 4.04, 18.27], [1.422, 8.151, 15.741], [3.626, 1.144, 17.928], [2.203, 10.165, 16.205], [3.958, 3.556, 11.724], [4.905, 6.06, 16.629], [2.214, 3.888, 14.327], [0.012, 6.088, 17.998], [7.403, 3.594, 18.13], [8.358, 9.444, 16.307], [1.457, 2.417, 13.574], [7.013, 3.182, 14.431], [0.678, 1.307, 15.371], [6.414, 7.748, 16.355], [4.092, 9.986, 14.546], [6.228, 10.49, 13.76]]}, "run_times": ["melt and quench of 2 cells with the learned potential PET-MAD, 64 runs (164 atoms): 2,831 to 5,038 s each on 4 vCPUs (AMD EPYC, Intel Xeon).", "r²SCAN relaxation, 128 runs (164 atoms): 103 to 878 s each on 16 vCPUs (AMD EPYC, Intel Xeon).", "HSE06 single point, 4 runs (164 atoms): 434 to 702 s each on 16 vCPUs (AMD EPYC, Intel Xeon)."]}